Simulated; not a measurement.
{"formula": "Mg4Pd5Sn4", "space_group": "R3m", "property": "optical response and colour of a metal", "method": {"name": "r²SCAN", "program": "dft", "known_error": "In our tests on 21 metals, its reflectance near 633 nm missed the measured one by 4 percentage points in the median, but by 19 to 28 in copper, TiN and AuAl₂, and in an earlier test by 38 in VN."}, "notes": ["The spectrum is that of independent particles, without local fields or spin–orbit coupling. The free electrons' damping isn't calculated, but taken as 0.1 eV. The transitions between bands are smeared by 0.1 eV, and their lifetimes, which would smooth peaks and dips, are left out.", "A reflectance is a flat surface's at normal incidence, and the colour is that of its mirror reflection in daylight. They and ε are means over polarisations. The film is free-standing and has that mean ε, and the sunlight is AM1.5G. The sphere is far smaller than the wavelength, and a value for a range is a mean over photon energy. The dip is the lowest clear local minimum from 390 to 750 nm, and its place is only rough.", "The lowest plasmon is taken as the first energy at which ε₁ rises through zero with an ε₂ under 2, or under 5 if that zero is sharp. The strongest peak of energy loss can lie far higher."], "values": {"unscreened_plasma_energy_of_free_electrons_eV": 5.93, "least_unscreened_plasma_energy_over_polarisations_eV": 5.18, "polarisation_of_plasmon_and_onset": "across c", "lowest_plasmon_eV": 2.62, "interband_onset_eV": null, "width_of_clear_window_above_plasmon_eV": 0.0, "reflectance_percent": {"450 nm": 17, "550 nm": 75, "633 nm": 83, "650 nm": 84}, "permittivity_at_633_nm": {"ε1": -11, "ε2": 3.9}, "dip_in_reflectance": {"wavelength_nm": 460, "reflectance_percent": 17}, "interband_ε2": {"0.5 eV": 111, "0.75 eV": 41, "1 eV": 20, "1.25 eV": 12, "1.5 eV": 6.6, "2 eV": 3.3, "3 eV": 5.9, "5 eV": 5.5}, "plasmonic_quality_−ε1/ε2_at_633_nm": 2.8, "colour_CIELAB": {"L*": 87, "a*": -6, "b*": 55, "C*": 56}, "sunlight_absorbed_by_an_opaque_piece_percent": 25, "daylight_through_a_10_nm_film_percent": 66, "width_of_hyperbolic_range_eV": 0.0, "absorption_of_a_small_sphere_in_water_um2_per_um3": {"400 to 700 nm": 37, "700 to 1350 nm": 2.1}, "mean_interband_ε2_from_800_to_2500_nm": 30}, "structure": {"cell": {"a": 4.484, "c": 43.823}, "sites": [["Mg", "3a", 0, 0, 0], ["Mg", "3a", 0, 0, 0.2451], ["Mg", "3a", 0, 0, 0.4975], ["Mg", "3a", 0, 0, 0.7478], ["Pd", "3a", 0, 0, 0.0607], ["Pd", "3a", 0, 0, 0.3095], ["Pd", "3a", 0, 0, 0.5614], ["Pd", "3a", 0, 0, 0.81], ["Pd", "3a", 0, 0, 0.935], ["Sn", "3a", 0, 0, 0.1226], ["Sn", "3a", 0, 0, 0.373], ["Sn", "3a", 0, 0, 0.6245], ["Sn", "3a", 0, 0, 0.8713]], "relaxed_in": "r²SCAN", "starting_structure": "a guess, made by putting other elements into another crystal's structure, and relaxing or resizing it with learned potentials"}, "ground_state": {"method": "r²SCAN", "program": "dft", "energy_above_hull_meV_per_atom": 1, "magnetic_order": "none"}, "notes_on_the_results": {"notes": ["The free electrons' plasma energy is 5.93 eV (6.3 across c and 5.2 along c). The plasmon is given for light polarised across c, where the crystal conducts best. With the transitions between bands, the lowest plasmon lies at 2.62 eV, where that polarisation's ε₁ rises through zero and ε₂, with the free electrons' part, is 2.5. With such a loss a zero counts only if its width is under a fifth of its energy, and this one's width is 0.32 eV.", "Up to 8 eV, the mean ε₂ of the transitions between bands has a local peak of 12 at 3.8 eV. For light polarised across c, the ε₂ of the transitions between bands is already over 1 at 0.3 eV, the lowest energy that is looked at, so no onset is given. It is over 1 at the plasmon, so no clear window, in which it would stay under 1, opens there.", "Between 0.5 and 5 eV, a small sphere of it in water absorbs with its most prominent peak at 2.40 eV, where its cross-section for each volume is 110 μm² per μm³ and ε is −3.5 + 2.3i for the polarisation that absorbs most. The sphere's plasmon needs ε₁ near −3.5 and a small ε₂.", "From 6.86 eV to 6.99 eV, ε₁ is negative for one polarisation and positive for another, and that is the widest of several such stretches. But to count as hyperbolic it has to be larger in size than ε₂ in both, and no such range is 0.05 eV wide. Within that stretch it comes nearest at 6.93 eV, where ε is −0.05 + 3.4i across c and 0.05 + 3.5i along c."]}, "run_times": {"this_property": ["r²SCAN single point with independent-particle optics (13 atoms, 256 k-points, 195 bands, k·p interpolation between the k-points): 2.3 min on 4 vCPUs (AMD EPYC)."]}}